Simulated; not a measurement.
{"formula": "Am2CrGa6", "space_group": "Fm-3m", "property": "electric field gradients and quadrupole couplings", "method": {"name": "r²SCAN", "program": "dft", "known_error": "In our tests on 74 crystals, none a known magnet or with a U, 83 quadrupole couplings lay typically 10% from the measured ones, but small ones can be far off, and in four salts with nearly degenerate d orbitals Fe's Mössbauer splittings were mostly 1.6 to 3 times too large."}, "notes": ["The gradients are for atoms at rest. Vzz is the tensor's principal value of largest size. A coupling is the size of eQVzz/h, for the isotope's tabulated quadrupole moment Q (Stone, IAEA, INDC(NDS)-0833, 2021).", "Spin–orbit coupling is left out, which can move the gradients at and beside Am. In our tests it moved some heavy elements' by next to nothing, and Bi's in Bi₂Se₃ by over half.", "The gradients are those of the magnetic state, whose order, uneven filling of the orbitals or slight distortion can give a site a gradient or an asymmetry that the structure's symmetry forbids. Where it makes a site's atoms differ, the largest is given. An NQR line leaves out the hyperfine field of that order, which would split it.", "The remaining notes are on the crystal's structure and ground state.", "Nearly all the compounds of Am from which the hull is built are copies of like elements' compounds, so a missing competing phase is likelier than usual.", "r²SCAN puts the magnetic metals Cr, Fe and Co too low in energy beside many of their compounds, so one that has been made can seem unstable, most of all where that element is among its competing phases.", "A partly filled 5f shell has several states in r²SCAN, and a calculation can end in one that is up to 0.1 eV per atom above the lowest, with another gap and another ranking of the magnetic orders. In our tests, r²SCAN's volumes for metals with moments on americium ran from 4 to 15% too large. In our tests against measurement, r²SCAN bound trivalent americium too weakly, by about 0.8 eV for each Am atom, and tetravalent by 0.4. So it can make americium divalent where it really isn't.", "The ground state's moments on americium are the spins alone, without the orbital moments that spin–orbit coupling brings. In trivalent americium, the usual kind, the orbital moment cancels the spin, so americium may really have no moment.", "DFT can miss strong correlation in the 5f bands of americium, so the real states at the Fermi level may be quite different.", "r²SCAN can give a metal moments that are too large, or that the real one lacks, and can choose the wrong order."], "structure": {"cell": {"a": 8.907}, "sites": [["Am", "8c", 0.25, 0.25, 0.25], ["Cr", "4a", 0, 0, 0], ["Ga", "24e", 0.2887, 0, 0]], "relaxed_in": "r²SCAN", "starting_structure": "a calculated one, made by putting other elements into a structure from the Materials Project or the Crystallography Open Database, with its cell estimated from like compounds, by learned potentials and a fit to DFT's volumes"}, "values": {"sites": {"Am": {"Vzz_1e21_V_per_m2": 0.0}, "Cr": {"Vzz_1e21_V_per_m2": 0.0}, "Ga": {"Vzz_1e21_V_per_m2": -0.72, "asymmetry": 0.0, "Vzz_axis": "along ⟨100⟩ (towards a neighbouring Cr)", "isotope": "69Ga", "quadrupole_coupling_size_MHz": 2.98, "highest_NQR_line_MHz": 1.49}}}, "ground_state": {"method": "r²SCAN", "program": "dft", "energy_above_hull_meV_per_atom": 9, "magnetic_order": "ferrimagnetic"}, "notes_on_the_results": {"notes": ["Among the atoms of Ga, Vzz lies along 3 different directions.", "By Löwdin's projections, Ga's p orbital along the axis of Vzz holds 0.70 electrons, and the two across it 0.68 each on average. These counts move charge from anions to cations, so they compare only between sites with like neighbours, and to about 0.03 electron. In our tests an imbalance of under 0.2 electron followed the gradient poorly.", "The remaining notes are on the crystal's structure and ground state.", "Spin–orbit coupling takes the ground state's density of states at the Fermi level from 0.42 to 0.51 per eV per atom."]}, "run_times": {"this_property": ["r²SCAN single point with electric field gradients (9 atoms, 13×13×13 k-mesh, spin-polarised): 20 s on 16 vCPUs (AMD EPYC).", "r²SCAN single point with electric field gradients (9 atoms, 10×10×10 k-mesh, spin-polarised): 39 s on 4 vCPUs (AMD EPYC).", "r²SCAN single point (9 atoms, 8×8×8 k-mesh, spin-polarised): 32 s on 4 vCPUs (AMD EPYC).", "Together these used 10 vCPU-minutes."]}}